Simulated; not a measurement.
{"formula": "Ta2MnFe3", "space_group": "R-3m", "property": "magnetic ground state among collinear orders", "method": {"name": "r²SCAN", "program": "dft", "known_error": "On metals of V to Ni other than oxides and halides in our tests, it told rightly whether a magnet has a net moment or is an antiferromagnet in 82 of 96, made strong magnets' net moments 14% too large on average, and gave moments to 13 of 22 that have no magnetic order. Its competing phases and elements may have used any of our builds. Put on one zero, their energies agreed within 0.13 meV per atom in nine of ten, but about one magnetic run in fifty ended in another state."}, "notes": ["The moments are spins alone, and a site's is that within a sphere whose radius is about 0.4 of its atom's shortest bond.", "The values with spin–orbit coupling rest on a further run, with no atom moved and the spins started along c. All the others leave it out.", "The polarisation is averaged over about 0.1 eV.", "Moments that are too large can reverse the polarisation's sign, as they do in iron.", "r²SCAN puts the magnetic metals Cr, Fe and Co too low in energy beside many of their compounds, so one that has been made can seem unstable, most of all where that element is among its competing phases.", "In our tests r²SCAN made most magnetic metals' net moments too large, a few by over half. A weak moment can be several times too large, and even a large one may not be real."], "caution": "Some of these results are doubtful; see the notes after them.", "structure": {"cell": {"a": 4.825, "c": 11.995}, "sites": [["Ta", "6c", 0, 0, 0.3754], ["Mn", "3a", 0, 0, 0], ["Fe", "9d", 0.5, 0, 0.5]], "relaxed_in": "r²SCAN", "starting_structure": "a calculated one from the Alexandria database"}, "values": {"magnetic_order": "ferromagnetic", "kind_of_order_is_decided_in_this_method": true, "net_moment_μB_per_formula_unit": 7.57, "magnetisation_T": 1.09, "site_moments_μB": {"Ta": -0.41, "Mn": 2.21, "Fe": 2.28}, "spin_polarisation_at_fermi_level_percent": 15, "with_spin_orbit": {"sizes_of_spin_moments_μB": {"Ta": 0.39, "Mn": 2.22, "Fe": 2.27}, "net_spin_moment_μB_per_formula_unit": 7.63}, "without_it_on_the_same_k_points": {"sizes_of_spin_moments_μB": {"Ta": 0.4, "Mn": 2.22, "Fe": 2.28}, "net_spin_moment_μB_per_formula_unit": 7.64}, "list_of_orders": [{"order": "parallel spins", "energy_meV_per_magnetic_atom": 0}, {"order": "spins opposed in none of the Fe–Fe pairs at 2.41 Å and half of the Fe–Mn pairs at 2.44 Å", "energy_meV_per_magnetic_atom": 36}, {"order": "spins opposed in 1/3 of the Fe–Fe pairs at 2.41 Å and 1/6 of the Fe–Mn pairs at 2.44 Å", "energy_meV_per_magnetic_atom": 55}, {"order": "Fe opposed to Mn (spins opposed in none of the Fe–Fe pairs at 2.41 Å and all of the Fe–Mn pairs at 2.44 Å) (2.9 μB on Mn and 1.8 μB on Fe)", "energy_meV_per_magnetic_atom": 126}]}, "ground_state": {"method": "r²SCAN", "program": "dft", "energy_above_hull_meV_per_atom": 18}, "notes_on_the_results": {"notes": ["By their coarse meshes of k-points, the list's energies can be several meV off.", "The opposed moments on Ta are too small to count in the order's name, and over 0.5 μB they would make it ferrimagnetic.", "This is the lowest state found from 16 collinear starts. The list's distances and energies, per Mn or Fe atom, are from rougher runs with fewer k-points, on the structure relaxed from parallel spins. With the two compared states relaxed and with the full k-points, the best other state lies 28 meV per Mn or Fe atom higher. The list leaves out further states, from +114 up."]}}